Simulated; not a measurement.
{"series": "O₂ molecules in amorphous In–Ga–Zn oxide (In:Ga:Zn = 1:1:2)", "what_changes": "the site", "about": "These values are gathered from the members' own records, and the series may have further members that aren't given here. A pair of members is compared in the methods that have both. The methods disagree on it if two put it in opposite orders, each by more than any stated margin, and it's otherwise too close to tell if one is within that margin. Signs are counted likewise. A percentage is null where the mean size is within the margin. Agreement between methods doesn't show that they're right.", "quantities": [{"quantity": "the barrier of the lowest hop found at charge 0 (O₂ moves to another place), in eV", "methods_and_checks": ["Plane-wave PAW DFT in our DFT code, in periodic amorphous cells of about 72 metal atoms that a learned potential quenched and r²SCAN relaxed. r²SCAN found the structures, and the hybrids are single points there. DD-PBE0 has 1/ε∞ of exact exchange, and HISS is a double range-separated hybrid. Each site is an O that was chosen beside its cell's widest void. \"HSE06, relaxed\" is no single point, but has each structure converged again in HSE06. At each charge DFT relaxed starting structures about the site. Where a first round of those gave a form of the wanted sort, with an even number of electrons, a learned potential proposed more. The lowest form of that sort was taken, which needn't be the lowest in the cell. Where hops were searched, it then settled, step by step, into any lower minimum that it reaches with its charge kept, either over less than 0.2 eV or, if that minimum is no hop away, by a way no higher than its lowest hop. The film wasn't annealed about it. The two added O stay bonded: as a molecule at 0, a superoxide at −1 and a peroxide at −2. Unlike other even forms, the molecule was relaxed with spin, as a triplet, and has to keep at least 1.4 of its spin of 2 on its own atoms. Two separate added O may lie lower, and so may the charge −4, as two oxide ions. The first starts lay within about 3.5 Å of the chosen O, and were followed wherever they relaxed to. No dispersion correction was added, which would lower a molecule's energy in the film. Its turning and rattling are treated as harmonic vibrations, which is crude in a wide void. A hop moves the defect by over 1.5 Å, or changes which anions are bonded to each other. It keeps its charge all the way, and in r²SCAN has a barrier back of at least 0.15 eV. Ways on which the charge leaves for a band weren't aimed at, and don't count. A hop may only cross the void that it's in, and leaving that can take several times as much, so the lowest doesn't show how mobile it is. It starts beside its cell's widest void, so the barriers to leaving that are probably higher than those between narrower places. Only the triplet's moves to other voids were aimed at, and at most sites only to those in which the molecule has at least 1.6 of its spin. That shuts out narrow voids, and any where it shares its spin with the film's O. A way counts if it keeps 1.4 at every minimum, though it may have less at a saddle. Splitting, or bonding to the film's O as a singlet, may be easier. A hop's barrier is r²SCAN's highest saddle over the start, with no zero-point energy or correction for images. Where it has several, those within 0.1 eV of that one were tested too, and some lower ones, as where its prefactor is large. Its rate adds the waiting time over any of them that lengthens the wait by a quarter or more in some method. An untested one may still be the slowest. A rate is along that one way, and counts no time in any minimum but the start. A hop's end may fall further. A single hop may be undone, so these aren't the activation energies of diffusion. A hop is a site's lowest of its sort in r²SCAN, even where the defect would sooner ionise. A site has no value where none of that sort was converged, and may have none where its search suggests a lower one, so those that have one needn't be typical. Nor has it one in a method in which the hop is shallow, with a filled level at its start or a counted saddle over the conduction edge or within 0.3 eV of it. Of a site's hops that end with the same sort of bonds among anions, only the lowest counts, and none does where a lower way was left unjoined. At 14 sites of seven such defects in two compositions, r²SCAN's search was repeated with about twice the starts and paths. Two, of F and Cl in an O's place, found lower starts and hadn't ended. Of the others' 14 lowest barriers, eight stayed within 0.05 eV, and six fell, by 3 to 23%, so a lower hop is often missed. Converged again in cells four times as large, in r²SCAN at the lower cutoff, 13 barriers moved by 0.06 eV (root mean square; 4% of their mean), and one of them by about 20%. Another, which moves 26 atoms, didn't converge there. At the same structures, 94 r²SCAN barriers, none of them O₂'s, differed in VASP by 0.05 eV (root mean square; 4% of their mean), and the oxide ion's by 9%. Against the RPA at the same structures, 131 barriers of F, Cl, N₂ and the oxide ion differed by 8% in r²SCAN, 4% in HSE06, 5% in DD-PBE0 and 14% in HISS (root mean squares, over their mean of 1.3 eV). These defects' prefactors weren't tested, and nor was the harmonic approximation. We know of no measured barrier or rate that is surely this defect's, so these values are unchecked."], "members": [{"member": "cell 1, site 152", "note": "With electrons at the conduction edge, in some method it may sooner change its charge.", "r²SCAN": 1.69, "HSE06": 1.85, "DD-PBE0": 1.88, "HISS": 1.98, "HSE06, relaxed": 1.84}, {"member": "cell 2, site 116", "note": "With electrons at the conduction edge, in some method it may sooner change its charge.", "r²SCAN": 2.27, "HSE06": 2.41, "DD-PBE0": 2.4, "HISS": 2.4, "HSE06, relaxed": 2.41}, {"member": "cell 3, site 75", "note": "With electrons at the conduction edge, in some method it may sooner change its charge.", "r²SCAN": 1.49, "HSE06": 1.76, "DD-PBE0": 1.81, "HISS": 2.03, "HSE06, relaxed": 1.74}, {"member": "cell 4, site 75", "note": "Its defect led to a lower form of the cell. It starts from a lower form than the first search's, into which it settled. With electrons at the conduction edge, in some method it may sooner change its charge.", "r²SCAN": 1.26, "HSE06": 1.26, "DD-PBE0": 1.27, "HISS": 1.34}, {"member": "cell 5, site 123", "note": "With electrons at the conduction edge, in some method it may sooner change its charge.", "r²SCAN": 1.75, "HSE06": 2.05, "DD-PBE0": 2.1, "HISS": 2.33, "HSE06, relaxed": 2.02}, {"member": "cell 7, site 97", "note": "With electrons at the conduction edge, in some method it may sooner change its charge.", "r²SCAN": 1.73, "HSE06": 1.91, "DD-PBE0": 1.92, "HISS": 2.0, "HSE06, relaxed": 1.89}, {"member": "cell 8, site 100", "note": "With electrons at the conduction edge, in some method it may sooner change its charge.", "r²SCAN": 1.11, "HSE06": 1.09, "DD-PBE0": 1.08, "HISS": 1.0, "HSE06, relaxed": 1.09}], "agreement": {"margin": 0.05, "all methods": {"on_each_member's_sign": {"agree": 7, "disagree": 0}, "on_each_pair's_order": {"agree": 17, "disagree": 0, "too_close_to_tell": 4}}, "HSE06 against r²SCAN": {"on_each_member's_sign": {"agree": 7, "disagree": 0}, "on_each_pair's_order": {"agree": 19, "disagree": 0, "too_close_to_tell": 2}, "mean_difference": 0.147, "mean_absolute_difference_as_percent_of_the_mean_size": 9.5, "mean_absolute_difference_in_changes_between_members_as_percent_of_their_mean_size": 32.8}, "DD-PBE0 against r²SCAN": {"on_each_member's_sign": {"agree": 7, "disagree": 0}, "on_each_pair's_order": {"agree": 19, "disagree": 0, "too_close_to_tell": 2}, "mean_difference": 0.166, "mean_absolute_difference_as_percent_of_the_mean_size": 10.8, "mean_absolute_difference_in_changes_between_members_as_percent_of_their_mean_size": 38.7}, "HISS against r²SCAN": {"on_each_member's_sign": {"agree": 7, "disagree": 0}, "on_each_pair's_order": {"agree": 17, "disagree": 0, "too_close_to_tell": 4}, "mean_difference": 0.254, "mean_absolute_difference_as_percent_of_the_mean_size": 17.7, "mean_absolute_difference_in_changes_between_members_as_percent_of_their_mean_size": 67.0}, "HSE06, relaxed against r²SCAN": {"on_each_member's_sign": {"agree": 6, "disagree": 0}, "on_each_pair's_order": {"agree": 13, "disagree": 0, "too_close_to_tell": 2}, "mean_difference": 0.158, "mean_absolute_difference_as_percent_of_the_mean_size": 9.9, "mean_absolute_difference_in_changes_between_members_as_percent_of_their_mean_size": 27.0}}}, {"quantity": "the level (0/−2) from the conduction edge, in eV"}, {"quantity": "the level (0/−1) from the conduction edge, in eV"}, {"quantity": "the level (−1/−2) from the conduction edge, in eV"}, {"quantity": "the correlation energy U, which is the second electron's level less the first's, in eV"}, {"quantity": "the formation energy at charge 0, in eV"}, {"quantity": "the formation energy at charge −1, in eV"}, {"quantity": "the formation energy at charge −2, in eV"}]}